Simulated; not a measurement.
{"formula": "CuInSe2", "space_group": "P-4m2", "property": "dielectric response", "method": {"name": "r²SCAN perturbation theory for the field, and r²SCAN+rVV10 finite displacements for the vibrations, at 0 K", "program": "dft", "known_error": "In our tests against measurements, in r²SCAN, electronic permittivities were typically 5% off (81 crystals)."}, "notes": ["HSE06, or a U, can also open a gap in a crystal that is really a metal, and an insulator's response then doesn't apply to it.", "The remaining notes are on the crystal's structure and ground state.", "r²SCAN+rVV10 puts Cu's and Ag's filled d levels too high, so such a compound's gap is typically 0.6 to 1.1 eV too narrow, and can close."], "structure": {"cell": {"a": 4.104, "c": 5.751}, "sites": [["Cu", "1a", 0, 0, 0], ["In", "1c", 0.5, 0.5, 0.5], ["Se", "2g", 0, 0.5, 0.2197]], "relaxed_in": "r²SCAN+rVV10", "starting_structure": "a calculated one from the Alexandria database"}, "values": {"static_permittivity": null, "electronic_permittivity": null, "ionic_permittivity": null, "refractive_index": null, "principal_refractive_indices": null, "birefringence": null, "reflectance_below_the_gap": null, "electronic_polarisability_Å3_per_formula_unit": null, "static_permittivity_tensor": null, "electronic_permittivity_tensor": null, "born_charges_e": null, "infrared_active_frequencies_cm-1": null, "permittivity_that_each_adds": null, "other_optical_frequencies_cm-1": null, "highest_polar_longitudinal_frequency_cm-1": null}, "ground_state": {"method": "r²SCAN+rVV10", "program": "dft", "energy_above_hull_meV_per_atom": 0, "magnetic_order": "none"}, "notes_on_the_results": {"notes": ["No permittivity is given. In r²SCAN+rVV10 the crystal has no gap, so it screens a steady field completely.", "The crystal has no gap in r²SCAN+rVV10, and a separate run found one of 0.71 eV in HSE06."]}}